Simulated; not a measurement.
{"formula": "As2SeS2", "space_group": "P2_1/c", "property": "electronic permittivity and Born charges", "method": {"name": "HSE06 perturbation theory, with the ions held, on the structure from r²SCAN+rVV10", "program": "dft", "known_error": "In our tests of HSE06 on 19 crystals without moments, the electronic permittivity was typically 2% from the measured one, and at worst 35% too low."}, "notes": ["Those differ slightly, which adds to the error of any difference between the runs, and can by itself fail a check.", "The indices and the reflectance, at normal incidence, hold well below the gap and above the vibrations, and the polarisability is by Clausius and Mossotti's relation. A single permittivity is a mean over directions, and the single index and the reflectance follow from the mean electronic permittivity. The principal indices are listed lowest first, and the birefringence is their spread.", "Tensors have x along a and y in the plane of a and b, and a Born tensor is that of the atom at its site's listed position, with a row for each direction of the field. An element's sites are numbered in the structure's order.", "The structure's stability wasn't tested in HSE06.", "The remaining notes are on the crystal's structure and ground state.", "The gap in r²SCAN+rVV10 is typically 20 to 30% too narrow, by our tests."], "caution": "Some of these results are doubtful; see the notes after them.", "values": {"electronic_permittivity": 7.75, "refractive_index": 2.78, "principal_refractive_indices": [2.463, 2.834, 3.025], "birefringence": 0.562, "reflectance_below_the_gap": 0.222, "electronic_polarisability_Å3_per_formula_unit": 19.9, "electronic_permittivity_tensor": [[6.28, 0, -0.79], [0, 8.03, 0], [-0.79, 0, 8.93]], "born_charges_e": [{"site": "As1", "mean": 2.2, "tensor": [[1.11, 0.05, -0.24], [0.69, 2.48, -1.16], [0.07, 0.3, 3.01]]}, {"site": "As2", "mean": 2.29, "tensor": [[2.06, 0.15, -0.58], [0.64, 2.02, 0.06], [-0.86, -0.56, 2.79]]}, {"site": "Se", "mean": -1.42, "tensor": [[-0.73, 0.3, 0.13], [0.28, -2.09, 0.34], [0.11, 0.06, -1.44]]}, {"site": "S1", "mean": -1.52, "tensor": [[-1.61, 0.05, 0.46], [-0.16, -0.99, 0.21], [1.08, -0.4, -1.98]]}, {"site": "S2", "mean": -1.55, "tensor": [[-0.83, 0.23, 0.24], [-0.02, -1.43, -0.85], [-0.4, -1.18, -2.38]]}]}, "measured": ["Measured on As40S40Se20 (amorphous): refractive index 2.55 (at 1550 nm)."], "structure": {"cell": {"a": 4.483, "b": 9.459, "c": 11.922, "beta": 107.48}, "sites": [["As", "4e", 0.053, 0.1288, 0.2786], ["As", "4e", 0.288, 0.673, 0.9832], ["Se", "4e", 0.1803, 0.0825, 0.6633], ["S", "4e", 0.0603, 0.7044, 0.5987], ["S", "4e", 0.3688, 0.6313, 0.3831]], "relaxed_in": "r²SCAN+rVV10", "starting_structure": "a calculated one from the Materials Project"}, "ground_state": {"method": "r²SCAN+rVV10", "program": "dft", "energy_above_hull_meV_per_atom": 20, "magnetic_order": "none"}, "notes_on_the_results": {"notes": ["The field's k-mesh was a little too coarse. So HSE06's response is corrected by two thirds of the change that r²SCAN shows from that mesh to a converged one, since HSE06's electronic permittivity changed by about that share in our tests. Uncorrected, the mean electronic permittivity is 7.55.", "Light that passes straight through the layers has indices of 2.834 and 3.024, which differ by 0.189.", "Where the gap without exact exchange is narrow or closed, as it is here, HSE06's electronic permittivity can be far off.", "The remaining notes are on the crystal's structure and ground state.", "The crystal's relaxation moved far from the starting structure.", "The crystal lies 20 meV per atom above another structure of this formula, one from our own calculations in space group P2_1/c too but with its atoms arranged differently."]}, "run_times": {"this_property": ["HSE06 single point (20 atoms, 20 k-points): 45 s on 16 vCPUs (AMD EPYC).", "HSE06 DFPT permittivity and Born charges with their ground state (20 atoms, 20 k-points): 25 min on 32 vCPUs (AMD EPYC).", "r²SCAN DFPT permittivity and Born charges with their ground state (20 atoms, 20 k-points): 2.9 min on 16 vCPUs (AMD EPYC).", "r²SCAN DFPT permittivity and Born charges with their ground state (20 atoms, 48 k-points, further k-points of its own for the field's response): 2.2 min on 16 vCPUs (AMD EPYC).", "Together these used 15 vCPU-hours."]}}